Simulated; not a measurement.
{"formula": "Al2VO5", "space_group": "Cmcm", "property": "band gap", "method": {"name": "HSE06, without phonons or spin–orbit coupling", "program": "dft", "known_error": "In our tests on seven magnetic oxides of Ti or V, HSE06's gap was 0.9 to 2.2 eV wider than the measured one."}, "notes": ["The least direct gap is taken within one spin.", "HSE06's band edges were sought on its k-mesh, at points where the ground state's bands lie at or near their edges, and where its own levels pointed to a narrower gap. So a place that symmetry doesn't fix is usually taken from those bands, and is only rough.", "HSE06 can hold up moments and open a false gap in a compound that is really a metal, as many with one d electron or a mixed valence are.", "Coordinates of k are in the reciprocal axes of the conventional cell.", "The remaining notes are on the crystal's structure and ground state.", "r²SCAN+U can choose the wrong magnetic order, or give one to a crystal that really has none.", "A U can give moments to a compound with one d electron that really has none, as it does the metal SrVO₃, and VO₂, whose ions really pair."], "caution": "The crystal's structure or ground state is in some doubt; see the notes after the results.", "values": {"band_gap_eV": 2.24, "gap_type": "indirect, but nearly direct", "valence_top_at": "near k = (0.18, 1, 0.04)", "conduction_bottom_at": "zone-boundary point k = (0, 1, 0)", "least_direct_gap_eV": 2.26, "least_direct_gap_at": "zone-boundary point k = (0, 1, 0)", "sizes_of_the_largest_moments_within_atomic_spheres_μB": {"V": 0.78}}, "structure": {"cell": {"a": 3.546, "b": 9.328, "c": 9.71}, "sites": [["Al", "8f", 0, 0.1411, 0.0552], ["V", "4c", 0, 0.8209, 0.25], ["O", "4c", 0, 0.2468, 0.25], ["O", "8f", 0, 0.0451, 0.6158], ["O", "8f", 0, 0.3122, 0.569]], "relaxed_in": "r²SCAN+U (U = 1 eV on V)", "starting_structure": "a calculated one from the Alexandria database"}, "ground_state": {"method": "r²SCAN+U", "program": "dft", "energy_above_hull_meV_per_atom": 38, "band_gap_eV": 0.68, "magnetic_order": "ferromagnetic", "kind_of_order_is_decided_in_this_method": false}, "notes_on_the_results": {"notes": ["Both edges belong to the majority spin.", "The remaining notes are on the crystal's structure and ground state.", "The magnetic order is undecided, since the lowest states are too close to rank with confidence.", "The gap depends on the order: in r²SCAN+U and on the same k-points, another state, with opposed spins and no net moment, has a gap that is 0.11 eV wider."]}, "run_times": {"this_property": ["HSE06 single point with band energies (16 atoms, 48 k-points, bands at 1 k-point, spin-polarised): 4.9 min on 16 vCPUs (Intel Xeon)."]}}